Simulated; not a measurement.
{"film": "amorphous InGaZnO₄ (cooled at 270 K/ps)", "defect": "one H in an oxygen vacancy", "series": "Single H atoms in oxygen vacancies in amorphous InGaZnO₄ (cooled at 270 K/ps), from site to site", "method": "Plane-wave PAW DFT in our DFT code, at the one k-point (¼, ¼, ¼) and at the film's own fixed lattice. r²SCAN found the structures, with the middle of a smooth cutoff at 330 eV in the searches and then at 540 eV. HSE06, DD-PBE0 and HISS are single points at those structures, at 510 eV. DD-PBE0 has 1/ε∞ = 0.279 of exact exchange, by the film's calculated ε∞, and HISS is a double range-separated hybrid. An even number of electrons was relaxed without spin, and then tested for a lower magnetic state in r²SCAN, but in the hybrids only at saddles with a narrow gap. \"HSE06, relaxed\" is no single point, but has each structure converged again in HSE06. At each charge DFT relaxed starting structures about the site, and for a full shell that stayed there a learned potential proposed more. The lowest form at the site was taken, which needn't be the lowest in the cell. Where hops were searched, it then settled, step by step, into any lower minimum that it reaches with its electrons kept, either over less than 0.2 eV or, if that minimum is no hop away, by a way no higher than its lowest hop. Values are for the settled form unless they say otherwise. Only forms with the H on metal were searched, and a hydroxyl beside trapped electrons may lie lower. Further electrons count as the defect's if a metal within 4.2 Å of the H has a good share of them, so their trap may be a new bond beside it. Some starts at −1 moved metals or an O by 1 to 3 Å to make room for one, and how fast such a form arises is unknown. The learned potential followed up only the first round of those starts, and only where that gave a new or lower form. A formation energy has the Fermi level at the conduction edge, counts O from ½O₂ and H from ½H₂ at rest, and has Kumagai and Oba's correction for a charge's images. A level (q/q′) is the Fermi level at which those charges tie. Levels are counted from the same method's conduction edge in the perfect cell, with its atoms at rest, so a negative one is in the gap and a positive one in the band. That edge is at Γ, from a 2×2×2 mesh. Electrons that spread over more than a quarter of the atoms are the band's, and give no value. Atoms' shares and charges, lengths and harmonic wavenumbers are r²SCAN's. A free energy adds the ideal gas and three modes for each atom that comes or goes, and no other change in the film's vibrations or edges. To see whether the glass itself had relaxed, each full shell's form was undone, with any missing O put back in the best of up to 25 holes. A form one hop away wasn't, and may include such a gain. It's the end of one of the lowest few hops, and others may end lower. In, Ga and Zn count as bonded to O within 2.65, 2.35 and 2.5 Å, and to H within 2.45, 2.2 and 2.25. A bond to O is broken or made if it passes that by 0.15 Å on both sides. Coordinates are in Å from the O, the vacant site, the H or the middle of two H.", "film's_making": "The film is modelled by 8 cubic, periodic and stoichiometric cells of 168 atoms, with no surface and no hydrogen of their own. A learned potential cooled each from a melt, at 270 K/ps from 1,900 to 700 K, at no pressure. r²SCAN relaxed the cells to zero pressure, though a cube keeps a shear stress of about 1 GPa, and aged them: it put a vacancy (neutral, and +2) or a proton at each O, or a hydride beside each metal atom, relaxed, undid that and relaxed again, and kept any form that was over 0.04 eV lower with no O–O or metal–metal bond. A wider search can still find lower ones. A sputtered or ALD film isn't made so, and its structure may differ.", "known_errors": "At 34 sites r²SCAN's search was repeated with twice the effort and another seed. Of their 60 forms, 49 kept their energy within 0.05 eV. Seven came out lower, by up to 0.4 eV (about 30% of r²SCAN's gap), and four higher, by up to 0.75. Forms in five compositions were relaxed again in cells eight times as large, in r²SCAN at the lower cutoff and with no new search. Some bare vacancies then gave their electrons to the band, and fell by 0.4 to 1.5 eV (30% of r²SCAN's gap or more), so the small cell can hold forms that a film wouldn't. They were all three neutral ones whose filled level lay within 0.3 eV of the conduction edge, three of 13 from there to 0.7, and seven of nine at +1 within 0.6, but none of 13 deeper forms. With electrons kept at the defect, 39 levels moved by 0.05 eV (root mean square; 4% of that gap), and 81 formation energies by 0.06, but 20 others, in which more than five atoms move over 0.5 Å, by 0.18 (15%). At the same structures, 16 r²SCAN levels differed in VASP by 0.04 eV, and 40 formation energies by 0.07 (root mean squares; 3 and 5% of the gap). From each method's conduction edge, 29 levels lay on average 0.57 eV higher in r²SCAN than in the RPA with G₀W₀'s edge, and 0.40 higher in HSE06 (19 and 14% of G₀W₀'s gap). DD-PBE0's and HISS's differed from the RPA's by 2 and 5% of it (root mean squares), though their gaps are 17% wider. Those tests were made before starts that rearrange the film were added at −1. With about twice the starts, that form's energy then stayed within 0.05 eV at 11 of 16 sites, fell at two, by up to 0.7 eV (about half of r²SCAN's gap), and rose at three, by up to 0.5. In cells eight times as large, 20 forms with two electrons trapped beside one H were relaxed again too. Five of the nine whose filled level lay over r²SCAN's conduction edge or within 0.3 eV of it gave them to the band, but none of 11 deeper ones. With their electrons kept, their levels moved by 0.05 eV (root mean square; 3% of r²SCAN's gap). ", "lab_check": "We found no measured thermodynamic level or formation energy of this defect in an amorphous film, so those and their trends with composition are unchecked. In crystalline ZnO, r²SCAN makes H on an O site a shallow donor, as is observed. Five of hydrogen's harmonic wavenumbers in crystalline ZnO and In₂O₃ were 5.3% from measured ones in r²SCAN (root mean square, with the stretches' anharmonicity taken out), which just misses our bar of 5%. This defect's two were 8% low and 5% high. HSE06's gap of amorphous InGaZnO₄ is 21% under measured ones, and DD-PBE0's and HISS's are 8 to 9% over.", "cell": {"atoms": "In24 Ga24 Zn24 O96", "side_Å": 12.9, "film's_density_g/cm³": 5.75}, "site": "cell 7, site 145 (In2GaZn), an O that was chosen at random, apart from its cell's others", "that_O_in_the_perfect_film": {"its_metals_(and_how_many_O_each_has)": "Ga at 1.88 Å (4 O), In at 2.08 Å (5 O), Zn at 2.28 Å (5 O), In at 2.36 Å (6 O)", "Bader_charge_e": -1.3, "electron's_potential_energy_over_the_mean_at_O_eV": -0.34, "atoms_within_3.5_Å_xyz": "O 0.00 0.00 0.00; Ga 0.10 -1.66 -0.87; In 1.08 0.43 1.73; Zn 0.99 1.03 -1.78; In -1.74 1.58 0.14; O 0.41 -0.73 -2.44; O -0.02 2.31 1.37; O -0.31 2.55 -1.28; O 1.39 -2.71 -0.12; O -1.54 -2.45 -1.16; O -3.16 0.23 -0.63; O -0.31 0.32 3.24; O 2.63 -1.04 1.88"}, "cell's_gap_eV": {"r²SCAN": 1.48, "HSE06": 2.6, "DD-PBE0": 3.58, "HISS": 3.5, "HSE06, relaxed": 2.66}, "calculated_static_permittivity_in_the_correction": 12.3, "charges": [{"charge": "+1", "starting_structures": "28", "hydrogen_is": "H on metal", "hydrogen": [{"nearest_O_Å": 2.55, "its_metals": "In at 1.78 Å (4 O), Zn at 1.80 Å (4 O)", "Bader_charge_e": -0.4}], "from_the_chosen_site_Å": 1.0, "film's_change": {"furthest_move": "Ga by 1.43 Å", "move_over_0.5_Å": "1 Ga, 1 Zn, 2 O and 1 In", "bonds_broken": "2 In–O and 1 Zn–O", "bonds_made": "2 In–O, 2 Ga–O and 2 Zn–O"}, "atoms_within_3.5_Å_xyz": "H 0.00 0.00 0.00; In 0.09 0.26 1.76; Zn 0.08 0.74 -1.64; O -0.58 -1.01 -2.27; O 2.36 -0.87 -0.97; O -1.12 2.02 1.44; O -1.29 2.24 -1.15; Ga 2.00 -2.04 0.39; O 1.67 -1.21 2.02; O 0.44 -2.91 0.02; O 1.96 1.78 -1.60; Ga -0.43 -2.83 -1.60; Ga -0.58 3.31 0.29; O 1.47 1.45 2.81; In -3.00 1.80 0.12", "H's_wavenumbers_cm⁻¹": [1699, 776, 478], "formation_energy_eV": {"r²SCAN": 2.76, "HSE06": 2.82, "DD-PBE0": 3.24, "HISS": 3.44, "HSE06, relaxed": 2.83}, "of_which_the_images'_correction_in_r²SCAN_eV": 0.08, "to_add_for_a_free_energy_eV": {"for its O, against 0.2 bar of O₂": {"100 °C": -0.38}, "for its H, against 0.05 bar of H₂": {"100 °C": 0.29}, "note": "Those two gases can't be in equilibrium together. In H₂, water sets a far lower potential for O, which wasn't calculated."}}, {"charge": "0", "starting_structures": "8, of which 4 gave electrons to the conduction band", "hydrogen_is": "H on metal", "hydrogen": [{"nearest_O_Å": 2.598, "its_metals": "Zn at 1.69 Å (4 O), In at 1.78 Å (4 O)", "Bader_charge_e": -0.42}], "trapped_electrons": {"of_the_highest_filled_level": "In with 5 O has 35% (and gains 0.51 e)"}, "from_the_chosen_site_Å": 1.32, "film's_change": {"furthest_move": "In by 1.43 Å", "move_over_0.5_Å": "1 In, 2 Ga, 1 Zn and 1 O", "bonds_broken": "3 In–O and 1 Zn–O", "bonds_made": "3 In–O, 2 Ga–O and 2 Zn–O"}, "trapped_electrons'_Kohn–Sham_level_eV": {"r²SCAN": -0.01, "HSE06": -0.49, "DD-PBE0": -1.34, "HISS": -0.96, "HSE06, relaxed": -0.63}, "formation_energy_eV": {"r²SCAN": 4.58, "HSE06": 4.56, "DD-PBE0": 4.64, "HISS": 5.13, "HSE06, relaxed": 4.53}}, {"charge": "−1", "starting_structures": "67, of which 32 gave electrons to the conduction band, 6 went to another place or bonding and 1 trapped their charge elsewhere in the film", "hydrogen_is": "H on metal", "hydrogen": [{"nearest_O_Å": 2.662, "its_metals": "Ga at 1.57 Å (3 O)", "Bader_charge_e": -0.42}], "trapped_electrons": {"of_the_highest_filled_level": "In with 4 O has 23% (and gains 0.75 e), Zn with 3 O has 18% (and gains 0.37 e)", "closest_of_those_metals": "In–Zn at 2.66 Å, against 3.55 in the perfect film"}, "from_the_chosen_site_Å": 1.46, "film's_change": {"furthest_move": "Zn by 0.67 Å", "move_over_0.5_Å": "1 Zn and 1 O", "bonds_broken": "1 Zn–O"}, "atoms_within_3.5_Å_xyz": "H 0.00 0.00 0.00; Ga 0.88 -0.66 -1.12; O -0.52 -1.62 -2.05; O -0.10 -1.33 2.33; O -2.21 1.32 -1.00; In 2.06 1.59 1.09; O 1.28 0.53 -2.50; O 2.33 -1.60 -0.47; Zn -1.94 -1.40 1.82; In -1.02 2.92 -0.33; O 0.70 1.40 2.71; In -1.81 0.00 -2.59; Zn 2.20 2.00 -1.53; O -3.08 0.10 1.64", "H's_wavenumbers_cm⁻¹": [1871, 680, 587], "trapped_electrons'_Kohn–Sham_level_eV": {"r²SCAN": -0.25, "HSE06": -0.84, "DD-PBE0": -1.71, "HISS": -1.35, "HSE06, relaxed": -0.85}, "formation_energy_eV": {"r²SCAN": 4.63, "HSE06": 4.35, "DD-PBE0": 4.02, "HISS": 4.56, "HSE06, relaxed": 4.29}, "of_which_the_images'_correction_in_r²SCAN_eV": 0.11, "to_add_for_a_free_energy_eV": {"for its O, against 0.2 bar of O₂": {"100 °C": -0.38}, "for its H, against 0.05 bar of H₂": {"100 °C": 0.31}, "note": "Those two gases can't be in equilibrium together. In H₂, water sets a far lower potential for O, which wasn't calculated."}}], "level_(+1/−1)_from_the_conduction_edge_eV": {"r²SCAN": 0.93, "HSE06": 0.77, "DD-PBE0": 0.39, "HISS": 0.56, "HSE06, relaxed": 0.73}, "stable_charge_at_the_conduction_edge,_before_any_hop": {"r²SCAN": "+1", "HSE06": "+1", "DD-PBE0": "+1", "HISS": "+1", "HSE06, relaxed": "+1"}, "those_methods_agree_on_it": true, "formation_energy_of_this_site's_vacancy_with_no_H,_before_any_settling_elsewhere,_by_charge_eV": {"+2": {"r²SCAN": 3.34, "HSE06": 3.53, "DD-PBE0": 4.38, "HISS": 4.54, "HSE06, relaxed": 3.55}, "0": {"r²SCAN": 3.15, "HSE06": 2.99, "DD-PBE0": 3.06, "HISS": 3.51, "HSE06, relaxed": 2.97}}, "energy_of_filling_it_from_H₂,_for_each_H,_with_electrons_at_the_conduction_edge_eV": {"from charge 0 to +1": {"r²SCAN": -0.39, "HSE06": -0.18, "DD-PBE0": 0.18, "HISS": -0.06, "HSE06, relaxed": -0.15}, "from charge +2 to +1": {"r²SCAN": -0.57, "HSE06": -0.72, "DD-PBE0": -1.14, "HISS": -1.1, "HSE06, relaxed": -0.73}}, "notes": ["At charge +1, the film doesn't go back once the defect is undone, but in r²SCAN stays 0.86 eV over where it began.", "At charge 0, in r²SCAN and HSE06, the highest filled level lies over the conduction edge or within 0.6 eV of it, so in a larger cell the band may take its electrons.", "At charge −1, in r²SCAN, the highest filled level lies over the conduction edge or within 0.3 eV of it, so in a larger cell the band may take its electrons.", "At charge −1, a start whose charge was trapped further off, and so doesn't count as this defect's, lay 0.2 eV lower in the search."], "note_on_the_runs": "A run of rough relaxations has up to four, with the time of all and the steps of the longest.", "run_times": ["rough r²SCAN relaxations of a search, in our DFT code, 26 runs (168 atoms): 44 to 644 s each on 8 vCPUs (AMD EPYC).", "relaxations with a learned potential, and not DFT, 2 runs (168 atoms): 6 to 7 s each on one shared H100.", "rough r²SCAN relaxations of a search, in our DFT code, 24 runs (168 atoms): 159 to 1,594 s each on 4 vCPUs (AMD EPYC, Intel Xeon).", "r²SCAN relaxation and single point, in our DFT code, 4 runs (168 atoms): 210 to 300 s each on 8 vCPUs (AMD EPYC, Intel Xeon).", "single points in HSE06, DD-PBE0, HISS, with the search for lower states, in our DFT code, 2 runs (168 atoms): 37 to 40 s each on one H200.", "HSE06 relaxation and single point, in our DFT code, 2 runs (168 atoms): 21 to 23 s each on one H200.", "r²SCAN force constants by finite differences, in our DFT code, 3 runs (168 atoms): 181 to 492 s each on 8 vCPUs (AMD EPYC, Intel Xeon).", "single points in HSE06, DD-PBE0, HISS, with the search for lower states, in our DFT code, 2 runs (168 atoms): 42 to 127 s each on one H100.", "HSE06 relaxation and single point, in our DFT code, 2 runs (168 atoms): 25 to 48 s each on one H100.", "the molecule O₂ in each method, in our DFT code (2 atoms): 69 s on one H200.", "the molecule H₂ in each method, in our DFT code (2 atoms): 52 s on one H200.", "r²SCAN relaxation and single point, in our DFT code (168 atoms): 13 s on one H200.", "single points in r²SCAN, HSE06, DD-PBE0, HISS, with the search for lower states, in our DFT code (168 atoms): 123 s on one H200.", "single points in HSE06, with the search for lower states, in our DFT code (168 atoms): 37 s on one H200."]}